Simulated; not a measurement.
{"series": "Core levels of the products of the adsorption of chlorinating gases on Si₀.₅Ge₀.₅(100)-(2×1), with one H on each dimer atom", "what_changes": "the gas", "about": "These values are gathered from the members' own records, and the series may have further members that aren't given here. A pair of members is compared in the methods that have both. The methods disagree on it if two put it in opposite orders, each by more than any stated margin, and it's otherwise too close to tell if one is within that margin. Signs are counted likewise. A percentage is null where the mean size is within the margin. Agreement between methods doesn't show that they're right.", "quantities": [{"quantity": "Cl 2p3/2 binding energy from the clean face's vacuum level, in eV", "methods_and_checks": ["Plane-wave PAW DFT in VASP 6.6.1, as the difference of total energies with and without a core hole, corrected on a surface for the hole's periodic images. Each functional takes the same structure, which r²SCAN+rVV10 in our DFT code relaxed, mostly from a learned potential's proposal. Each element's binding energies are tied to one measured line, so the functionals' agreement on their size shows little, and it's their changes between members that test them. The runs have a frozen core, and on our test molecules r²SCAN's 2p shifts of Al, Si, P and S were on average 6 to 7% larger than all-electron PySCF's, by up to 0.6 eV, and some metals' were off by as large a share or more. A small shift whose initial- and final-state parts nearly cancel can be off by a larger one. A member with unlike atoms of an element gives the sort that its note names. Unless the quantity names an element, that atom can be of another element from one member to the next, as the one that binds comes first. Outside metals each face has its own zero, its vacuum level, so a change of binding energy between faces includes that of their potentials, and spectra wouldn't show it as it stands. Members can differ in their site and coverage, and their own records have the known errors."], "members": [{"member": "Cl2", "note": "2p3/2 of Cl, bonded to Si of the surface", "r²SCAN": 203.83, "HSE06": 203.79, "PBEsol": 203.79}, {"member": "SOCl2", "note": "2p3/2 of Cl, bonded to Ge of the surface; its sort is unchecked against measurements", "r²SCAN": 203.33, "HSE06": 203.31, "PBEsol": 203.33}], "agreement": {"margin": 0.1, "all methods": {"on_each_member's_sign": {"agree": 2, "disagree": 0}, "on_each_pair's_order": {"agree": 1, "disagree": 0}}, "HSE06 against r²SCAN": {"on_each_member's_sign": {"agree": 2, "disagree": 0}, "on_each_pair's_order": {"agree": 1, "disagree": 0}, "mean_difference": -0.03, "mean_absolute_difference_as_percent_of_the_mean_size": 0.0, "mean_absolute_difference_in_changes_between_members_as_percent_of_their_mean_size": 4.0}, "PBEsol against r²SCAN": {"on_each_member's_sign": {"agree": 2, "disagree": 0}, "on_each_pair's_order": {"agree": 1, "disagree": 0}, "mean_difference": -0.02, "mean_absolute_difference_as_percent_of_the_mean_size": 0.0, "mean_absolute_difference_in_changes_between_members_as_percent_of_their_mean_size": 8.0}}}, {"quantity": "shift of the named atom's line from the free molecule's, in eV", "methods_and_checks": ["Plane-wave PAW DFT in VASP 6.6.1, as the difference of total energies with and without a core hole, corrected on a surface for the hole's periodic images. Each functional takes the same structure, which r²SCAN+rVV10 in our DFT code relaxed, mostly from a learned potential's proposal. Each element's binding energies are tied to one measured line, so the functionals' agreement on their size shows little, and it's their changes between members that test them. The runs have a frozen core, and on our test molecules r²SCAN's 2p shifts of Al, Si, P and S were on average 6 to 7% larger than all-electron PySCF's, by up to 0.6 eV, and some metals' were off by as large a share or more. A small shift whose initial- and final-state parts nearly cancel can be off by a larger one. A member with unlike atoms of an element gives the sort that its note names. Unless the quantity names an element, that atom can be of another element from one member to the next, as the one that binds comes first. Outside metals each face has its own zero, its vacuum level, so a change of binding energy between faces includes that of their potentials, and spectra wouldn't show it as it stands. Members can differ in their site and coverage, and their own records have the known errors."], "members": [{"member": "Cl2", "note": "2p3/2 of Cl, bonded to Si of the surface; counted from free Cl2's Cl bonded to Cl", "r²SCAN": -4.09, "HSE06": -4.11, "PBEsol": -4.12}, {"member": "SOCl2", "note": "2p3/2 of Cl, bonded to Ge of the surface; counted from free SOCl2's Cl bonded to S; its sort is unchecked against measurements", "r²SCAN": -3.1, "HSE06": -3.14, "PBEsol": -3.09}], "agreement": {"margin": 0.1, "all methods": {"on_each_member's_sign": {"agree": 2, "disagree": 0}, "on_each_pair's_order": {"agree": 1, "disagree": 0}}, "HSE06 against r²SCAN": {"on_each_member's_sign": {"agree": 2, "disagree": 0}, "on_each_pair's_order": {"agree": 1, "disagree": 0}, "mean_difference": -0.03, "mean_absolute_difference_as_percent_of_the_mean_size": 0.8, "mean_absolute_difference_in_changes_between_members_as_percent_of_their_mean_size": 2.0}, "PBEsol against r²SCAN": {"on_each_member's_sign": {"agree": 2, "disagree": 0}, "on_each_pair's_order": {"agree": 1, "disagree": 0}, "mean_difference": -0.01, "mean_absolute_difference_as_percent_of_the_mean_size": 0.6, "mean_absolute_difference_in_changes_between_members_as_percent_of_their_mean_size": 4.0}}}, {"quantity": "shift from the substrate's own line, of a surface atom that the species has changed, in eV", "methods_and_checks": ["Plane-wave PAW DFT in VASP 6.6.1, as the difference of total energies with and without a core hole, corrected on a surface for the hole's periodic images. Each functional takes the same structure, which r²SCAN+rVV10 in our DFT code relaxed, mostly from a learned potential's proposal. Each element's binding energies are tied to one measured line, so the functionals' agreement on their size shows little, and it's their changes between members that test them. The runs have a frozen core, and on our test molecules r²SCAN's 2p shifts of Al, Si, P and S were on average 6 to 7% larger than all-electron PySCF's, by up to 0.6 eV, and some metals' were off by as large a share or more. A small shift whose initial- and final-state parts nearly cancel can be off by a larger one. A member with unlike atoms of an element gives the sort that its note names. Unless the quantity names an element, that atom can be of another element from one member to the next, as the one that binds comes first. Outside metals each face has its own zero, its vacuum level, so a change of binding energy between faces includes that of their potentials, and spectra wouldn't show it as it stands. Members can differ in their site and coverage, and their own records have the known errors."], "members": [{"member": "Cl2", "note": "2p3/2 of surface Si bonded to H, Si and Ge, and to Cl of the species", "r²SCAN": 0.95, "HSE06": 0.95, "PBEsol": 0.82}, {"member": "SOCl2", "note": "2p3/2 of surface Si bonded to H, Si and Ge, and to O of the species; its sort is unchecked against measurements", "r²SCAN": 0.99, "HSE06": 0.99, "PBEsol": 0.84}], "agreement": {"margin": 0.1, "all methods": {"on_each_member's_sign": {"agree": 2, "disagree": 0}, "on_each_pair's_order": {"agree": 0, "disagree": 0, "too_close_to_tell": 1}}, "HSE06 against r²SCAN": {"on_each_member's_sign": {"agree": 2, "disagree": 0}, "on_each_pair's_order": {"agree": 0, "disagree": 0, "too_close_to_tell": 1}, "mean_difference": 0.0, "mean_absolute_difference_as_percent_of_the_mean_size": 0.0, "mean_absolute_difference_in_changes_between_members_as_percent_of_their_mean_size": null}, "PBEsol against r²SCAN": {"on_each_member's_sign": {"agree": 2, "disagree": 0}, "on_each_pair's_order": {"agree": 0, "disagree": 0, "too_close_to_tell": 1}, "mean_difference": -0.14, "mean_absolute_difference_as_percent_of_the_mean_size": 14.4, "mean_absolute_difference_in_changes_between_members_as_percent_of_their_mean_size": null}}}]}